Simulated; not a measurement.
{"material": "Fm-3m Ir(100) on Im-3m Li(100)", "family": "joints between two conductors", "design": {"substrate": "Li", "film": "Ir", "fit": 1}, "method": "One abrupt interface between two stoichiometric slabs in vacuum, at 0 K, with the film strained to the substrate. Indices are on the axes of each space group's standard setting. Each crystal was relaxed beforehand in r²SCAN+rVV10 in VASP. The learned potential PET-MAD ranked its faces and endings, and with D3 chose the arrangement, and but for magnetic metals and some other magnets set the film's thinning and inner displacements and each slab's far face, which DFT holds as they are. r²SCAN+rVV10 in our DFT code (PAW, 480 eV, dipole correction) relaxed up to 6 Å on each side of the interface, and the same atoms of each slab alone, for up to three pairs of endings. The values are those of the pair with the highest work of separation less the cost of its two cuts, which is the potential's less what the bare slabs gain in DFT.", "check_against_measurements": {"summary": "The works were compared with published values for 30 pairs. The 6 pairs of solid elements, whose values rest on estimated surface energies, were 0.27 J/m² off (root mean square), but the 24 of a metal on a carbide, nitride or boride, mostly measured as liquid drops and then raised by 28% (the median by which the solid metals' calculated surface energies exceed their liquids' measured surface tensions), were 1.3 J/m² too high on average, and their differences hardly beat predicting none (1.15 against 1.26 J/m²). The work functions of 41 faces, nearly all of elements, were 0.31 eV off, and 0.11 eV too low on average. Works between other compounds, and the distance, are unchecked. About a fifth of the library was added after this comparison: most of its magnets, ordered alloys and semimetals, every crystal of over 24 atoms, and those with Pr, Nd or a noble gas.", "properties": {"work of separation": {"bar": "missed, with an error in a change of 1.18 J/m², against a bar of 0.45 and 1.44 for predicting no change", "least_change_taken_as_resolved": "1.45 J/m²"}, "contact potential": {"bar": "missed, with an error in a change of 0.41 eV, against a bar of 0.30 and 0.82 for predicting no change", "least_change_taken_as_resolved": "0.45 eV"}}}, "warnings": ["Nothing tests how far the two crystals would react in time, or whether this interface could be grown. Other faces, endings or oxygen contents can give very different values."], "caution": "Some of these results are doubtful; see the notes after them.", "substrate": {"formula": "Li", "space_group": "Im-3m", "lattice_lengths_A": [3.474, 3.474, 3.474], "face": "(100)", "cells_in_the_ending": 1, "outer_planes_before_relaxing": "Li, Li at 1.7 Å", "bare_work_function_eV": 3.08}, "film": {"formula": "Ir", "space_group": "Fm-3m", "lattice_lengths_A": [3.833, 3.833, 3.833], "face": "(100)", "cells_in_the_ending": 1, "outer_planes_before_relaxing": "Ir, Ir at 1.9 Å", "note": "The lattice lengths are the unstrained crystal's, and the bare levels the strained film's.", "bare_work_function_eV": 5.7}, "fit": "8 cells of Ir(100) on 5 of Li(100), with [010] along [02-1], in 60.3 Å² and 91 atoms; the film is strained by +1.3% and +1.3% in the plane and −0.9% along its normal", "values": {"work_of_separation_J_per_m2": 3.92, "shortest_distance_across_A": 2.59, "contact_potential_eV": 2.62}, "standard_errors": {}, "definitions": {"work_of_separation_J_per_m2": "The energy to part the interface into two relaxed slabs, with the film still strained.", "shortest_distance_across_A": "The shortest distance between an atom of the substrate and one of the film.", "contact_potential_eV": "The film's work function less the substrate's, on the bare faces that join."}, "search": ["the learned potential PET-MAD, with D3's dispersion, relaxed 32 placings, and has a work of separation of 3.83 J/m² for this one"], "other_endings": [], "bonding": "shortest distance across 2.59 Å (Ir–Li, the film's atom first); contacts within 1.17 times their covalent radii and 0.7 Å of both atoms' shortest: Ir–Li 53.0 per nm² at 2.59–2.73 Å", "structure": {"cell_A": [[3.474, 6.948, 0.0], [-6.948, 3.474, 0.0], [0.0, 0.0, 35.84]], "symbols": "Li Li Li Li Li Li Li Li Li Li Li Li Li Li Li Li Li Li Li Li Li Li Li Li Li Li Li Li Li Li Li Li Li Li Li Ir Ir Ir Ir Ir Ir Ir Ir Ir Ir Ir Ir Ir Ir Ir Ir Ir Ir Ir Ir Ir Ir Ir Ir Ir Ir Ir Ir Ir Ir Ir Ir Ir Ir Ir Ir Ir Ir Ir Ir Ir Ir Ir Ir Ir Ir Ir Ir Ir Ir Ir Ir Ir Ir Ir Ir", "substrate_atoms": 35, "positions_from_the_learned_potential_A": [[-3.47, 3.49, 6.65], [-1.74, 5.22, 8.5], [-3.47, 3.48, 10.18], [-1.74, 5.21, 11.86], [-3.49, 4.04, 13.64], [-2.23, 6.34, 16.15], [-3.98, 3.12, 16.29], [-3.47, 6.96, 6.65], [-1.74, 8.7, 8.5], [-3.47, 6.95, 10.18], [-1.74, 8.68, 11.86], [-3.71, 7.09, 13.66], [-1.4, 8.41, 14.68], [-3.2, 9.09, 16.23], [0.0, 0.01, 6.65], [-5.21, 5.22, 8.5], [-0.0, 0.0, 10.18], [-5.21, 5.21, 11.86], [-6.93, 3.47, 13.57], [-4.84, 5.58, 16.09], [-0.33, 1.2, 16.24], [0.0, 3.49, 6.65], [1.74, 5.22, 8.5], [-0.0, 3.48, 10.18], [1.74, 5.21, 11.86], [0.17, 3.27, 13.65], [1.31, 4.72, 16.11], [-1.3, 3.95, 16.16], [0.0, 6.96, 6.65], [-1.74, 1.75, 8.5], [-0.0, 6.95, 10.18], [-1.74, 1.74, 11.86], [0.05, 6.31, 13.65], [-2.11, 1.89, 14.74], [0.43, 7.17, 16.3], [0.41, 2.97, 29.19], [-4.81, 5.58, 27.39], [0.4, 2.97, 25.48], [-4.81, 5.58, 23.57], [0.4, 2.97, 21.68], [-4.81, 5.58, 19.77], [0.41, 2.98, 17.91], [2.14, 6.44, 29.19], [-3.07, 9.05, 27.39], [2.14, 6.45, 25.48], [-3.08, 9.05, 23.57], [2.14, 6.45, 21.66], [-3.06, 9.03, 19.75], [2.14, 6.44, 17.96], [-5.67, 3.84, 29.19], [-3.94, 2.97, 27.39], [-5.68, 3.84, 25.48], [-3.94, 2.97, 23.57], [-5.68, 3.84, 21.66], [-3.93, 2.95, 19.74], [-5.68, 3.85, 17.97], [-3.07, 4.71, 29.19], [-1.33, 3.84, 27.39], [-3.07, 4.71, 25.48], [-1.34, 3.84, 23.57], [-3.08, 4.71, 21.67], [-1.34, 3.82, 19.76], [-3.07, 4.72, 17.95], [-3.94, 7.31, 29.19], [-2.2, 6.44, 27.39], [-3.94, 7.32, 25.48], [-2.21, 6.45, 23.57], [-3.94, 7.31, 21.68], [-2.2, 6.46, 19.76], [-3.95, 7.3, 17.91], [-1.33, 8.18, 29.19], [0.4, 7.31, 27.39], [-1.34, 8.18, 25.48], [0.4, 7.32, 23.57], [-1.34, 8.18, 21.67], [0.39, 7.34, 19.74], [-1.35, 8.18, 17.84], [-2.2, 2.1, 29.19], [-0.47, 1.23, 27.39], [-2.21, 2.1, 25.48], [-0.47, 1.24, 23.57], [-2.21, 2.1, 21.67], [-0.48, 1.25, 19.75], [-2.19, 2.11, 17.84], [-0.46, 5.57, 29.19], [1.27, 4.71, 27.39], [-0.47, 5.58, 25.48], [1.27, 4.71, 23.57], [-0.47, 5.58, 21.67], [1.28, 4.7, 19.77], [-0.46, 5.56, 17.96]], "relaxed_positions_A": [[-3.47, 3.49, 6.65], [-1.74, 5.22, 8.5], [-3.47, 3.48, 10.18], [-1.74, 5.21, 11.86], [-3.54, 3.97, 13.8], [-2.19, 6.44, 16.86], [-3.9, 3.08, 16.94], [-3.47, 6.96, 6.65], [-1.74, 8.7, 8.5], [-3.47, 6.95, 10.18], [-1.74, 8.68, 11.86], [-3.67, 7.02, 13.82], [-1.46, 8.53, 14.91], [-3.13, 9.12, 16.93], [0.0, 0.01, 6.65], [-5.21, 5.22, 8.5], [-0.0, 0.0, 10.18], [-5.21, 5.21, 11.86], [-6.94, 3.48, 13.77], [-4.79, 5.62, 16.81], [-0.35, 1.26, 16.92], [0.0, 3.49, 6.65], [1.74, 5.22, 8.5], [-0.0, 3.48, 10.18], [1.74, 5.21, 11.86], [0.18, 3.4, 13.81], [1.32, 4.76, 16.81], [-1.29, 3.93, 16.86], [0.0, 6.96, 6.65], [-1.74, 1.75, 8.5], [-0.0, 6.95, 10.18], [-1.74, 1.74, 11.86], [0.05, 6.44, 13.8], [-2.02, 1.89, 14.89], [0.43, 7.3, 16.93], [0.44, 3.01, 29.95], [-4.77, 5.62, 28.16], [0.43, 3.02, 26.25], [-4.78, 5.62, 24.33], [0.43, 3.02, 22.45], [-4.78, 5.63, 20.52], [0.44, 3.02, 18.71], [2.18, 6.49, 29.95], [-3.04, 9.1, 28.16], [2.17, 6.49, 26.25], [-3.04, 9.1, 24.33], [2.17, 6.49, 22.45], [-3.04, 9.09, 20.51], [2.17, 6.49, 18.73], [-5.64, 3.88, 29.95], [-3.91, 3.02, 28.16], [-5.65, 3.89, 26.25], [-3.91, 3.02, 24.33], [-5.65, 3.89, 22.45], [-3.9, 3.01, 20.51], [-5.64, 3.89, 18.73], [-3.03, 4.75, 29.95], [-1.3, 3.88, 28.16], [-3.04, 4.76, 26.25], [-1.3, 3.89, 24.33], [-3.04, 4.76, 22.45], [-1.31, 3.88, 20.51], [-3.04, 4.76, 18.73], [-3.9, 7.36, 29.95], [-2.17, 6.49, 28.16], [-3.91, 7.36, 26.25], [-2.17, 6.49, 24.33], [-3.91, 7.36, 22.45], [-2.17, 6.5, 20.51], [-3.92, 7.36, 18.71], [-1.3, 8.23, 29.95], [0.44, 7.36, 28.16], [-1.3, 8.23, 26.25], [0.43, 7.36, 24.33], [-1.3, 8.23, 22.45], [0.42, 7.37, 20.51], [-1.31, 8.23, 18.69], [-2.17, 2.15, 29.95], [-0.43, 1.28, 28.16], [-2.17, 2.15, 26.25], [-0.44, 1.28, 24.33], [-2.17, 2.15, 22.45], [-0.44, 1.29, 20.51], [-2.16, 2.15, 18.69], [-0.43, 5.62, 29.95], [1.3, 4.75, 28.16], [-0.43, 5.62, 26.25], [1.3, 4.76, 24.33], [-0.44, 5.62, 22.45], [1.3, 4.75, 20.52], [-0.43, 5.62, 18.72]], "largest_force_eV_per_A": 0.063}, "notes_on_the_results": {"warnings": ["The joined cell has rearranged, moving an atom of Li in Li by 2.2 Å, and another search could end elsewhere."]}, "run_times": ["structure search with the learned potential PET-MAD and D3 (91 atoms): 171 s on 16 vCPUs (AMD EPYC).", "r²SCAN+rVV10 relaxation of a slab in our DFT code, 2 runs (56 to 91 atoms): 37 to 422 s each on 16 vCPUs (AMD EPYC).", "r²SCAN+rVV10 single point of a slab in our DFT code, 2 runs (56 to 91 atoms): 23 to 122 s each on 16 vCPUs (AMD EPYC).", "r²SCAN+rVV10 relaxation of a slab in our DFT code (35 atoms): 75 s on 16 vCPUs (AMD EPYC).", "r²SCAN+rVV10 single point of a slab in our DFT code (35 atoms): 40 s on 16 vCPUs (AMD EPYC)."]}